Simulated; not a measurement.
{"formula": "CePdIn5", "space_group": "P4/mmm", "property": "electric field gradients and quadrupole couplings", "method": {"name": "r²SCAN", "program": "our DFT code", "known_error": "In our tests on 74 crystals, none a known magnet or with a U, 83 quadrupole couplings lay typically 10% from the measured ones, but small ones can be far off, and in four salts with nearly degenerate d orbitals Fe's Mössbauer splittings were mostly 1.6 to 3 times too large."}, "notes": ["The gradients are for atoms at rest. Vzz is the tensor's principal value of largest size. A coupling is the size of eQVzz/h, for the isotope's tabulated quadrupole moment Q (Stone, IAEA, INDC(NDS)-0833, 2021). A site's number counts its element's sites in the structure's order.", "Spin–orbit coupling is left out, which can move the gradients at and beside Ce and In. In our tests it moved some heavy elements' by next to nothing, and Bi's in Bi₂Se₃ by over half.", "The gradient at Pd is what is left of large parts that cancel. In our repeats of gradients over 0.3 × 10²¹ V/m² that passed our other checks, our DFT code's and VASP's sizes differed by over a quarter at 3 of 36 sites of Pd and 12 of 55 of Pt.", "The gradients are those of the magnetic state, whose order, uneven filling of the orbitals or slight distortion can give a site a gradient or an asymmetry that the structure's symmetry forbids. Where it makes a site's atoms differ, the largest is given. An NQR line leaves out the hyperfine field of that order, which would split it.", "The remaining notes are on the crystal's structure and ground state.", "r²SCAN leaves the 4f electron of trivalent Ce at the Fermi level, which can make an insulator a metal. A partly filled 4f shell has several states in r²SCAN, and a calculation can end in one that is up to 0.1 eV per atom above the lowest.", "r²SCAN can give a metal moments that are too large, or that the real one lacks, and can choose the wrong order."], "caution": "Some of these results are doubtful; see the notes after them.", "structure": {"cell": {"a": 4.735, "c": 7.525}, "sites": [["Ce", "1a", 0, 0, 0], ["Pd", "1b", 0, 0, 0.5], ["In", "1c", 0.5, 0.5, 0], ["In", "4i", 0, 0.5, 0.3004]], "relaxed_in": "r²SCAN", "starting_structure": "a calculated one from the Open Quantum Materials Database"}, "values": {"sites": {"Ce": {"Vzz_1e21_V_per_m2": null}, "Pd": {"Vzz_1e21_V_per_m2": -1.97, "asymmetry": 0.0, "isotope": "105Pd", "quadrupole_coupling_size_MHz": 31.4, "highest_NQR_line_MHz": 9.42}, "In1": {"Vzz_1e21_V_per_m2": 9.29, "asymmetry": 0.0, "Vzz_axis": "along c", "isotope": "115In", "quadrupole_coupling_size_MHz": 173, "highest_NQR_line_MHz": 28.9}, "In2": {"Vzz_1e21_V_per_m2": 17.7, "asymmetry": 0.26, "Vzz_axis": "at right angles to c", "isotope": "115In", "quadrupole_coupling_size_MHz": 330, "highest_NQR_line_MHz": 54.8}}}, "ground_state": {"method": "r²SCAN", "program": "our DFT code", "energy_above_hull_meV_per_atom": 0, "magnetic_order": "antiferromagnetic", "kind_of_order_is_decided_in_this_method": false}, "notes_on_the_results": {"notes": ["In 10²¹ V/m², Vzz comes out as +0.02 (asymmetry 0.00) at Ce. That isn't given as a value, since the f shell may be partly filled, and this calculation can't be relied on for which of its orbitals are filled.", "By Löwdin's projections, In1's p orbital along the axis of Vzz holds 0.60 electrons, and the two across it 0.70 each on average; In2's p orbital along the axis of Vzz holds 0.50 electrons, and the two across it 0.72 each on average. These counts move charge from anions to cations, so they compare only between sites with like neighbours, and to about 0.03 electron. In our tests such counts followed large changes of a gradient, but not always those of about 10%.", "At Pd, a coarser mesh of k-points may change the gradient by up to a quarter, or by 0.04 × 10²¹ V/m² where it is small.", "The remaining notes are on the crystal's structure and ground state.", "The magnetic order is undecided, since the lowest states are too close to rank with confidence."]}, "run_times": {"this_property": ["Our DFT code, r²SCAN single point with electric field gradients, 2 runs (14 atoms, spin-polarised): 60 s (588 k-points) and 2.6 min (256 k-points) on 16 vCPUs (Intel Xeon).", "Our DFT code, r²SCAN single point (14 atoms, 256 k-points, spin-polarised): 4.3 min on 16 vCPUs (Intel Xeon).", "Together these used 2.1 vCPU-hours."]}}